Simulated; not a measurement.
{"formula": "Hf4RuIr3", "space_group": "I4/mmm", "property": "Mössbauer parameters", "of": {"nucleus": "99Ru"}, "method": {"name": "r²SCAN", "program": "dft", "known_error": "In our tests its isomer shifts missed 11 measured ones by 0.06 mm/s on average, of a range of 1.9."}, "notes": ["The parameters are for atoms at rest. Velocities are for the γ ray of 89.4 keV. The coupling is eQVzz, for the excited level's tabulated quadrupole moment Q of +231 mb (Stone, IAEA, INDC(NDS)-0833, 2021).", "The isomer shift is against Ru metal, from the density at the nucleus by a straight line that is fitted to the measured shifts of 11 sites. Four of those are complex ions, which we calculated in salts of our own choice. We haven't compared this nucleus's calculated couplings with measured ones.", "Spin–orbit coupling is left out, which can move the gradients at and beside Hf and Ir. In our tests it moved some heavy elements' by next to nothing, and Bi's in Bi₂Se₃ by over half."], "caution": "Some of these results are doubtful; see the notes after them.", "structure": {"cell": {"a": 4.506, "c": 13.685}, "sites": [["Hf", "8g", 0, 0.5, 0.1243], ["Ru", "2a", 0, 0, 0], ["Ir", "2b", 0, 0, 0.5], ["Ir", "4e", 0, 0, 0.2361]], "relaxed_in": "r²SCAN", "starting_structure": "a calculated one from the Alexandria database"}, "values": {"sites": {"Ru": {"isomer_shift_mm_per_s": -0.19, "quadrupole_coupling_mm_per_s": 0.05, "Vzz_1e21_V_per_m2": 0.61, "asymmetry": 0, "Vzz_axis": "along c"}}}, "ground_state": {"method": "r²SCAN", "program": "dft", "energy_above_hull_meV_per_atom": 74, "magnetic_order": "none"}, "notes_on_the_results": {"notes": ["At Ru, a coarser mesh of k-points changes the quadrupole coupling by 0.01 mm/s.", "By Löwdin's projections, Ru's d orbitals hold 7.44 electrons, and dxy + dx²−y² − (dxz + dyz)/2 − dz² is −0.02, with z along the axis of Vzz. These counts move charge from anions to cations, so they compare only between sites with like neighbours, and to about 0.03 electron. A positive imbalance makes Vzz more positive, but uneven p orbitals, which aren't counted, often outweigh it."]}, "run_times": {"this_property": ["r²SCAN single point with electric field gradients (8 atoms, 3,087 k-points): 22 s on 16 vCPUs (Intel Xeon).", "r²SCAN single point with electric field gradients (8 atoms, 1,600 k-points): 44 s on 4 vCPUs (Intel Xeon).", "r²SCAN single point (8 atoms, 800 k-points): 43 s on 4 vCPUs (Intel Xeon).", "Together these used 12 vCPU-minutes."]}}